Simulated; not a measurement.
{"formula": "Ca2ZrF8", "space_group": "I-42m", "property": "relaxed structure and formation energy", "method": {"name": "r²SCAN", "program": "dft", "known_error": "On oxides and halides in our tests, it missed measured formation enthalpies by 0.07 eV per atom and volumes by 1% on average. Its competing phases and elements may have used any of our builds. Put on one zero, their energies agreed within 0.13 meV per atom in nine of ten, but about one magnetic run in fifty ended in another state."}, "notes": ["A learned potential took the relaxation's first steps, and DFT finished it. No distortion of lower symmetry was looked for, except any that an order of spins or orbitals brings, so the crystal may be unstable against one.", "The hull is built from a list of measured and predicted phases of these elements, in the same method. Most of those were relaxed by a learned potential and then loosely by DFT, which in a few left the potential's cell as it was.", "In our tests the cohesive energies of 22 transition metals missed by 0.4 eV per atom on average, and a compound carries its elements' errors in proportion.", "A label such as F1 counts that element's sites, in the structure's order.", "The formation energy is relative to fcc Ca, ω-Zr (lower in r²SCAN than its usual form) and F₂ molecules.", "Our list of phases has no other structure of this formula, so none was compared.", "The gap of a halide in r²SCAN is typically 25 to 35% too narrow, by our tests."], "values": {"formation_energy_eV_per_atom": -4.148, "energy_above_hull_meV_per_atom": 35, "cohesive_energy_eV_per_atom": 5.68, "band_gap_eV": 7.31, "gap_is_direct": true, "least_direct_gap_eV": 7.31, "density_g_per_cm3": 3.54, "volume_Å3_per_atom": 13.79, "magnetic_order": "none", "dimensions_of_bonding": 3, "is_polar": false, "nearest_neighbours_Å": {"Zr–F": 2.02, "Ca–F": 2.19}, "neighbours": {"Ca": "6 F (2 at 2.19, 2 at 2.26 and 2 at 2.36 Å) [CaF₆ octahedron, angles 71 to 107°; 2 more F at 3.11 Å]", "Zr": "8 F (4 at 2.02 and 4 at 2.26 Å) [ZrF₈ triangular dodecahedron]", "F1": "1 Zr at 2.26 Å and 2 Ca at 2.26 and 2.36 Å", "F2": "1 Zr at 2.02 Å and 1 Ca at 2.19 Å"}, "shortest_distances_of_other_pairs_Å": {"Ca–Zr": 3.67, "Ca–Ca": 3.87}, "lowest_mixture_of_other_formulas": [{"formula": "Ca5Zr3F22", "space_group": "P2_12_12", "share_of_atoms": 0.909, "formation_energy_eV_per_atom": -4.177, "structure_is_from": "the Materials Project"}, {"formula": "CaF2", "space_group": "Fm-3m", "share_of_atoms": 0.091, "formation_energy_eV_per_atom": -4.245, "structure_is_from": "the Materials Project"}], "energy_above_that_mixture_meV_per_atom": 35}, "structure": {"cell": {"a": 5.2, "c": 11.217}, "sites": [["Ca", "4e", 0, 0, 0.3274], ["Zr", "2a", 0, 0, 0], ["F", "8i", 0.1792, 0.1792, 0.1633], ["F", "8i", 0.2393, 0.2393, 0.4442]], "relaxed_in": "r²SCAN", "before_relaxation": {"source": "a calculated one, made by putting other elements into a structure from the Materials Project or the Crystallography Open Database and relaxing it with the learned potential PET-OMat", "space_group": "I-42m", "cell": {"a": 5.266, "c": 11.32}, "sites": [["Ca", "4e", 0, 0, 0.3273], ["Zr", "2a", 0, 0, 0], ["F", "8i", 0.1791, 0.1791, 0.1635], ["F", "8i", 0.2409, 0.2409, 0.4435]]}}, "notes_on_the_results": {"notes": ["Through its 6 F, Ca shares an edge with 1 Zr, and corners with 4 Ca (Ca–F–Ca 123°) and 4 Zr. Through its 8 F, Zr shares edges with 2 Ca, and corners with 8 Ca.", "No moments survive from a start with parallel spins.", "The band gap is direct, at the zone-boundary point k = (0, 0, 1). Here k is in the reciprocal axes of the conventional cell."]}, "run_times": {"relaxation_and_ground_state": ["r²SCAN single point, 2 runs (11 atoms): 5 s (245 k-points) and 11 s (75 k-points, spin-polarised) on 4 vCPUs.", "r²SCAN relaxation (11 atoms, 75 k-points, 5 steps): 5 s on 4 vCPUs (AMD EPYC 9R05).", "r²SCAN single point with band energies, 2 runs (11 atoms, 75 k-points): 3 s (bands at 3 k-points) and 9 s (bands at 62 k-points) on 4 vCPUs (AMD EPYC).", "Together these used 2.2 vCPU-minutes."]}}